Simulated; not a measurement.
{"formula": "HfZr2Ni3PdAs4", "space_group": "Pm", "property": "orbital make-up of the electronic states", "method": {"name": "r²SCAN, with Löwdin's projections of the states", "program": "our DFT code", "known_error": "In our tests on 61 crystals, our DFT code and VASP agreed within 0.05 eV on a centre and 1 point on a share nine times in ten, but another choice of orbitals often changes a share by 10 to 60% of itself, and typically moves a centre by 0.1 eV, or by 0.3 for an early metal's d and 0.7 for a metal's p."}, "notes": ["Our DFT code projects the states on free atoms' orbitals, made orthogonal by Löwdin's method, and our own script averages over energy, so counts and shares are approximate.", "A shell's centre is the mean energy of the middle 80% of its filled states, over all its element's atoms, and its marks are the means around their 10% and 90% points. Its count includes its share of the bonds, so a formally empty shell has one too.", "Energies are from the Fermi level, and states are counted down to −12 eV, or −17 for Hf 5d, Zr 4d, As 4s and As 4p. A shell may have gaps between its marks, so its centre is a mean and needn't be a level. Weight in a distant band can pull a mark far out, and the centre too.", "Densities of states are of both spins, and are converged to about 5%, except beside narrow peaks and in dips. Those at the Fermi level are averaged over about 0.1 eV, so beside a steep edge they take in its tail.", "The rest of the states lies in shells that aren't named, such as most elements' outer s, or in no orbital, as between the atoms. Most metals' empty p shells aren't projected on, so their neighbours' counts and shares take in part of that weight.", "These states are calculated without spin–orbit coupling, which would split Hf 5d."], "values": {"filled_shells": {"Hf 5d": {"electrons_per_atom": 3.2, "centre_eV": -3.23, "lower_mark_eV": null, "upper_mark_eV": -0.7}, "Zr 4d": {"electrons_per_atom": 3.1, "centre_eV": -3.02, "lower_mark_eV": -7.8, "upper_mark_eV": -0.7}, "Ni 3d": {"electrons_per_atom": 8.9, "centre_eV": -2.13, "lower_mark_eV": -3.9, "upper_mark_eV": -0.9}, "Pd 4d": {"electrons_per_atom": 9.2, "centre_eV": -3.88, "lower_mark_eV": -5.7, "upper_mark_eV": -1.9}, "As 4s": {"electrons_per_atom": 1.5, "centre_eV": -12.16, "lower_mark_eV": -13.1, "upper_mark_eV": -8.3}, "As 4p": {"electrons_per_atom": 3.8, "centre_eV": -4.32, "lower_mark_eV": -6.4, "upper_mark_eV": -1.4}}, "states_at_the_fermi_level_per_eV_per_atom": 0.12, "mean_states_per_eV_per_atom_in_ranges_from_the_fermi_level": {"−1.5 to 0 eV": 0.66, "−0.3 to 0 eV": 0.16, "0 to 0.3 eV": 0.39, "0 to 1.5 eV": 0.48}, "shares_at_the_fermi_level_percent": {"Ni 3d": 32, "Zr 4d": 28, "As 4p": 17, "Hf 5d": 12, "Pd 4d": 5, "As 4s": 1, "the rest": 5}, "states_at_the_fermi_level_per_eV_per_atom_of_its_element": {"Hf 5d": 0.16, "Zr 4d": 0.18, "Ni 3d": 0.14, "Pd 4d": 0.063, "As 4s": 0.004, "As 4p": 0.057}}, "structure": {"cell": {"a": 6.441, "b": 3.832, "c": 7.401, "beta": 90.72}, "sites": [["Hf", "1a", 0, 0, 0], ["Zr", "1a", 0.4994, 0, 0.1353], ["Zr", "1b", 0.9433, 0.5, 0.6304], ["Ni", "1a", 0.6205, 0, 0.7593], ["Ni", "1b", 0.327, 0.5, 0.8722], ["Ni", "1b", 0.8281, 0.5, 0.2535], ["Pd", "1a", 0.097, 0, 0.38], ["As", "1a", 0.2484, 0, 0.6998], ["As", "1a", 0.6985, 0, 0.4454], ["As", "1b", 0.2162, 0.5, 0.1867], ["As", "1b", 0.7051, 0.5, 0.9377]], "relaxed_in": "r²SCAN", "starting_structure": "a calculated one from the Open Quantum Materials Database"}, "ground_state": {"method": "r²SCAN", "program": "our DFT code", "energy_above_hull_meV_per_atom": 49, "magnetic_order": "none"}, "notes_on_the_results": {"notes": ["Part of Hf 5d lies far down, among the s bands, which pull its lower mark down to −8.6 eV, so that isn't given as a value.", "Within 1.5 eV of the Fermi level the density of states, per eV and atom and averaged over about 0.1 eV, is highest (1.04) at the lower end of that range. Within 1.5 eV of the Fermi level it is lowest (0.11) at −0.05 eV."]}, "run_times": {"this_property": ["Our DFT code, r²SCAN single point with density of states (11 atoms, 270 k-points, 1,530-point k-mesh for the density of states): 3.0 min on 16 vCPUs (Intel Xeon)."]}}